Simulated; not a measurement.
{"material": "amorphous Zr₀.₇Al₀.₃O₁.₃₅N₀.₃₄ on GaN", "family": "amorphous insulators on GaN and silicon carbide", "design": {"channel": "GaN", "host": "Zr", "guest": "Al", "share": 0.3, "nitrogen": 0.2}, "what": "one periodic stack of amorphous Zr₀.₇Al₀.₃O₁.₃₅N₀.₃₄ and GaN(0001), with two interfaces", "formula": "Al13Ga120Zr30H18N137O63", "method": "Quenched from the melt with the learned potential PET-MAD, and partly relaxed in r²SCAN with the channel's inner planes held. The barriers use this stack's line-up, HSE06 edges for the channel, and dielectric-dependent PBE0 edges for the vibrating glass. The channel is two mirrored halves, whose backs are capped with hydrogen and face each other across a gap.", "check_against_measurements": {"summary": "Barriers for holes were compared with 18 photoemission values from three groups, mostly of simple oxides on GaN. A change of insulator within one group's values was 0.63 eV off, against 1.03 eV for predicting no change, but among the metal oxides alone it was hardly better than predicting no change. Barriers for electrons failed the same check (1.6 eV off, no better than no change), and oxynitrides, the interface's own dipole and the other properties are unchecked.", "properties": {"barrier for holes": {"bar": "missed, with an error in a change of 0.63 eV, where 0.5 was allowed and predicting no change gives 1.03", "least_change_taken_as_resolved": "0.65 eV"}}, "failed": {"barrier for electrons": "an error in a change of 1.63 eV, against a bar of 0.50 and 1.60 for predicting no change"}}, "known_limit": "Against 12 measured cases on GaN and SiC, ten of this method's conduction edges were within about 0.8 eV, as often high as low. MgO's was about 3 eV too low, and that of an oxide of Al and Ti 1.5 eV too high. So a change in the barrier for electrons between insulators was no better than predicting none.", "caveats": ["By our own rule, a cell is partly crystallised if its cations' strongest Bragg peak is over half a perfect crystal's. Glassy ones have 0.15 to 0.4 of it, and some lie between.", "The hybrid's gaps of these glasses can miss those of real films by about 2 eV either way. Silica's is 9.9 eV against a measured 8.9 (Afanas'ev and Stesmans, 2000), and MgO's barriers on GaN are 2.3 eV for holes and 0.1 for electrons, against a measured 1.2 and 2.8 (Supardan and colleagues, 2019)."], "against_photoemission": "This very pair wasn't compared. In the check's ZrO₂ on GaN, the insulator's conduction edge over the channel's valence edge is 0.32 eV below one group's measured value, and the barrier for holes is 0.75 eV above one group's measured value. Nitrogen moves the valence edge, and this design may miss by another amount.", "quench_ps": 13.8, "partly_crystallised": false, "strongest_bragg_peak_of_the_cations": 0.184, "barriers_ev": {"electrons": 1.126, "holes": 0.202}, "r2scan_gap_at_one_k_point_ev": 2.113, "largest_force_left_ev_angstrom": 0.075, "structure_from_learned_potential": {"lattice_angstrom": [[9.567, 5.524, 0.0], [-9.567, 5.524, 0.0], [0.0, 0.0, 44.937]], "sites_fractional": [["Ga", 0.0011, 0.4999, 0.6237], ["Ga", 0.1739, 0.8324, 0.6247], ["Ga", 0.0059, 0.001, 0.6253], ["Ga", 0.1723, 0.3351, 0.6224], ["Ga", 0.3367, 0.6686, 0.6233], ["Ga", 0.3382, 0.1687, 0.6215], ["Ga", 0.506, 0.5028, 0.6208], ["Ga", 0.6714, 0.8351, 0.6217], ["Ga", 0.5098, 0.0012, 0.6269], ["Ga", 0.6711, 0.3364, 0.6254], ["Ga", 0.8369, 0.6691, 0.6269], ["Ga", 0.8373, 0.1676, 0.6242], ["N", 0.1682, 0.6649, 0.6097], ["N", 0.3403, 0.9996, 0.6108], ["N", 0.1692, 0.1671, 0.6097], ["N", 0.3366, 0.5018, 0.609], ["N", 0.5034, 0.8348, 0.6098], ["N", 0.5049, 0.3354, 0.6089], ["N", 0.6748, 0.6702, 0.609], ["N", 0.8408, 0.0028, 0.6101], ["N", 0.6727, 0.1699, 0.6102], ["N", 0.8363, 0.504, 0.6105], ["N", 0.0054, 0.8339, 0.6114], ["N", 0.0037, 0.3336, 0.6102], ["Ga", 0.1665, 0.6663, 0.5664], ["Ga", 0.3346, 0.9992, 0.5669], ["Ga", 0.1663, 0.1661, 0.5661], ["Ga", 0.3334, 0.5005, 0.5658], ["Ga", 0.5002, 0.8341, 0.5664], ["Ga", 0.5013, 0.3335, 0.5659], ["Ga", 0.6688, 0.6675, 0.566], ["Ga", 0.835, 0.001, 0.5665], ["Ga", 0.6671, 0.167, 0.567], ["Ga", 0.8332, 0.5008, 0.5671], ["Ga", 0.0003, 0.8329, 0.5674], ["Ga", 0.9999, 0.3332, 0.5665], ["N", 0.0, 0.5, 0.5523], ["N", 0.1667, 0.8333, 0.5523], ["N", 0.0, 0.0, 0.5523], ["N", 0.1667, 0.3333, 0.5523], ["N", 0.3333, 0.6667, 0.5523], ["N", 0.3333, 0.1667, 0.5523], ["N", 0.5, 0.5, 0.5523], ["N", 0.6667, 0.8333, 0.5523], ["N", 0.5, 0.0, 0.5523], ["N", 0.6667, 0.3333, 0.5523], ["N", 0.8333, 0.6667, 0.5523], ["N", 0.8333, 0.1667, 0.5523], ["Ga", 0.0, 0.5, 0.5088], ["Ga", 0.1667, 0.8333, 0.5088], ["Ga", 0.0, 0.0, 0.5088], ["Ga", 0.1667, 0.3333, 0.5088], ["Ga", 0.3333, 0.6667, 0.5088], ["Ga", 0.3333, 0.1667, 0.5088], ["Ga", 0.5, 0.5, 0.5088], ["Ga", 0.6667, 0.8333, 0.5088], ["Ga", 0.5, 0.0, 0.5088], ["Ga", 0.6667, 0.3333, 0.5088], ["Ga", 0.8333, 0.6667, 0.5088], ["Ga", 0.8333, 0.1667, 0.5088], ["N", 0.1667, 0.6667, 0.4945], ["N", 0.3333, 1.0, 0.4945], ["N", 0.1667, 0.1667, 0.4945], ["N", 0.3333, 0.5, 0.4945], ["N", 0.5, 0.8333, 0.4945], ["N", 0.5, 0.3333, 0.4945], ["N", 0.6667, 0.6667, 0.4945], ["N", 0.8333, 1.0, 0.4945], ["N", 0.6667, 0.1667, 0.4945], ["N", 0.8333, 0.5, 0.4945], ["N", 0.0, 0.8333, 0.4945], ["N", 1.0, 0.3333, 0.4945], ["Ga", 0.1667, 0.6667, 0.451], ["Ga", 0.3333, 1.0, 0.451], ["Ga", 0.1667, 0.1667, 0.451], ["Ga", 0.3333, 0.5, 0.451], ["Ga", 0.5, 0.8333, 0.451], ["Ga", 0.5, 0.3333, 0.451], ["Ga", 0.6667, 0.6667, 0.451], ["Ga", 0.8333, 1.0, 0.451], ["Ga", 0.6667, 0.1667, 0.451], ["Ga", 0.8333, 0.5, 0.451], ["Ga", 0.0, 0.8333, 0.451], ["Ga", 1.0, 0.3333, 0.451], ["N", 0.0, 0.5, 0.4367], ["N", 0.1667, 0.8333, 0.4367], ["N", 0.0, 0.0, 0.4367], ["N", 0.1667, 0.3333, 0.4367], ["N", 0.3333, 0.6667, 0.4367], ["N", 0.3333, 0.1667, 0.4367], ["N", 0.5, 0.5, 0.4367], ["N", 0.6667, 0.8333, 0.4367], ["N", 0.5, 0.0, 0.4367], ["N", 0.6667, 0.3333, 0.4367], ["N", 0.8333, 0.6667, 0.4367], ["N", 0.8333, 0.1667, 0.4367], ["Ga", 0.0, 0.5, 0.3932], ["Ga", 0.1667, 0.8333, 0.3932], ["Ga", 0.0, 0.0, 0.3932], ["Ga", 0.1667, 0.3333, 0.3932], ["Ga", 0.3333, 0.6667, 0.3932], ["Ga", 0.3333, 0.1667, 0.3932], ["Ga", 0.5, 0.5, 0.3932], ["Ga", 0.6667, 0.8333, 0.3932], ["Ga", 0.5, 0.0, 0.3932], ["Ga", 0.6667, 0.3333, 0.3932], ["Ga", 0.8333, 0.6667, 0.3932], ["Ga", 0.8333, 0.1667, 0.3932], ["N", 0.1667, 0.6667, 0.379], ["N", 0.3333, 1.0, 0.379], ["N", 0.1667, 0.1667, 0.379], ["N", 0.3333, 0.5, 0.379], ["N", 0.5, 0.8333, 0.379], ["N", 0.5, 0.3333, 0.379], ["N", 0.6667, 0.6667, 0.379], ["N", 0.8333, 1.0, 0.379], ["N", 0.6667, 0.1667, 0.379], ["N", 0.8333, 0.5, 0.379], ["N", 0.0, 0.8333, 0.379], ["N", 1.0, 0.3333, 0.379], ["H", 0.3333, 1.0, 0.3563], ["H", 0.1667, 0.1667, 0.3563], ["H", 0.3333, 0.5, 0.3563], ["H", 0.5, 0.8333, 0.3563], ["H", 0.6667, 0.6667, 0.3563], ["H", 0.6667, 0.1667, 0.3563], ["H", 0.8333, 0.5, 0.3563], ["H", 0.0, 0.8333, 0.3563], ["H", 1.0, 0.3333, 0.3563], ["Ga", 0.9971, 0.4983, 0.0018], ["Ga", 0.1598, 0.8356, 0.0009], ["Ga", 0.9969, 0.0038, 0.9996], ["Ga", 0.17, 0.3348, 0.9977], ["Ga", 0.3347, 0.6714, 0.9988], ["Ga", 0.3274, 0.167, 0.0004], ["Ga", 0.4998, 0.5056, 0.9978], ["Ga", 0.6672, 0.8389, 0.0002], ["Ga", 0.499, 0.0026, 0.0022], ["Ga", 0.6626, 0.3385, 0.9975], ["Ga", 0.8336, 0.6699, 0.0022], ["Ga", 0.8319, 0.168, 0.001], ["N", 0.165, 0.6688, 0.0136], ["N", 0.3294, 0.0007, 0.0143], ["N", 0.1645, 0.169, 0.0144], ["N", 0.3331, 0.5034, 0.0132], ["N", 0.4992, 0.8357, 0.0147], ["N", 0.4965, 0.3365, 0.0129], ["N", 0.6647, 0.6698, 0.0137], ["N", 0.8311, 0.0029, 0.0154], ["N", 0.6667, 0.174, 0.0136], ["N", 0.8295, 0.4987, 0.014], ["N", 0.9974, 0.8374, 0.0157], ["N", 0.002, 0.3338, 0.0141], ["Ga", 0.1672, 0.6673, 0.0575], ["Ga", 0.3325, 0.0001, 0.058], ["Ga", 0.1661, 0.1671, 0.0576], ["Ga", 0.3333, 0.5002, 0.0569], ["Ga", 0.5, 0.833, 0.0579], ["Ga", 0.4998, 0.3342, 0.057], ["Ga", 0.6657, 0.6669, 0.0575], ["Ga", 0.8333, 0.0001, 0.0581], ["Ga", 0.6673, 0.1685, 0.0576], ["Ga", 0.8324, 0.4992, 0.0578], ["Ga", 1.0, 0.8344, 0.0584], ["Ga", 0.0012, 0.333, 0.0576], ["N", 0.0, 0.5, 0.072], ["N", 0.1667, 0.8333, 0.072], ["N", 0.0, 0.0, 0.072], ["N", 0.1667, 0.3333, 0.072], ["N", 0.3333, 0.6667, 0.072], ["N", 0.3333, 0.1667, 0.072], ["N", 0.5, 0.5, 0.072], ["N", 0.6667, 0.8333, 0.072], ["N", 0.5, 0.0, 0.072], ["N", 0.6667, 0.3333, 0.072], ["N", 0.8333, 0.6667, 0.072], ["N", 0.8333, 0.1667, 0.072], ["Ga", 0.0, 0.5, 0.1156], ["Ga", 0.1667, 0.8333, 0.1156], ["Ga", 0.0, 0.0, 0.1156], ["Ga", 0.1667, 0.3333, 0.1156], ["Ga", 0.3333, 0.6667, 0.1156], ["Ga", 0.3333, 0.1667, 0.1156], ["Ga", 0.5, 0.5, 0.1156], ["Ga", 0.6667, 0.8333, 0.1156], ["Ga", 0.5, 0.0, 0.1156], ["Ga", 0.6667, 0.3333, 0.1156], ["Ga", 0.8333, 0.6667, 0.1156], ["Ga", 0.8333, 0.1667, 0.1156], ["N", 0.1667, 0.6667, 0.1298], ["N", 0.3333, 1.0, 0.1298], ["N", 0.1667, 0.1667, 0.1298], ["N", 0.3333, 0.5, 0.1298], ["N", 0.5, 0.8333, 0.1298], ["N", 0.5, 0.3333, 0.1298], ["N", 0.6667, 0.6667, 0.1298], ["N", 0.8333, 1.0, 0.1298], ["N", 0.6667, 0.1667, 0.1298], ["N", 0.8333, 0.5, 0.1298], ["N", 0.0, 0.8333, 0.1298], ["N", 1.0, 0.3333, 0.1298], ["Ga", 0.1667, 0.6667, 0.1734], ["Ga", 0.3333, 1.0, 0.1734], ["Ga", 0.1667, 0.1667, 0.1734], ["Ga", 0.3333, 0.5, 0.1734], ["Ga", 0.5, 0.8333, 0.1734], ["Ga", 0.5, 0.3333, 0.1734], ["Ga", 0.6667, 0.6667, 0.1734], ["Ga", 0.8333, 1.0, 0.1734], ["Ga", 0.6667, 0.1667, 0.1734], ["Ga", 0.8333, 0.5, 0.1734], ["Ga", 0.0, 0.8333, 0.1734], ["Ga", 1.0, 0.3333, 0.1734], ["N", 0.0, 0.5, 0.1876], ["N", 0.1667, 0.8333, 0.1876], ["N", 0.0, 0.0, 0.1876], ["N", 0.1667, 0.3333, 0.1876], ["N", 0.3333, 0.6667, 0.1876], ["N", 0.3333, 0.1667, 0.1876], ["N", 0.5, 0.5, 0.1876], ["N", 0.6667, 0.8333, 0.1876], ["N", 0.5, 0.0, 0.1876], ["N", 0.6667, 0.3333, 0.1876], ["N", 0.8333, 0.6667, 0.1876], ["N", 0.8333, 0.1667, 0.1876], ["Ga", 0.0, 0.5, 0.2312], ["Ga", 0.1667, 0.8333, 0.2312], ["Ga", 0.0, 0.0, 0.2312], ["Ga", 0.1667, 0.3333, 0.2312], ["Ga", 0.3333, 0.6667, 0.2312], ["Ga", 0.3333, 0.1667, 0.2312], ["Ga", 0.5, 0.5, 0.2312], ["Ga", 0.6667, 0.8333, 0.2312], ["Ga", 0.5, 0.0, 0.2312], ["Ga", 0.6667, 0.3333, 0.2312], ["Ga", 0.8333, 0.6667, 0.2312], ["Ga", 0.8333, 0.1667, 0.2312], ["N", 0.1667, 0.6667, 0.2454], ["N", 0.3333, 1.0, 0.2454], ["N", 0.1667, 0.1667, 0.2454], ["N", 0.3333, 0.5, 0.2454], ["N", 0.5, 0.8333, 0.2454], ["N", 0.5, 0.3333, 0.2454], ["N", 0.6667, 0.6667, 0.2454], ["N", 0.8333, 1.0, 0.2454], ["N", 0.6667, 0.1667, 0.2454], ["N", 0.8333, 0.5, 0.2454], ["N", 0.0, 0.8333, 0.2454], ["N", 1.0, 0.3333, 0.2454], ["H", 0.3333, 1.0, 0.2681], ["H", 0.1667, 0.1667, 0.2681], ["H", 0.3333, 0.5, 0.2681], ["H", 0.5, 0.8333, 0.2681], ["H", 0.6667, 0.6667, 0.2681], ["H", 0.6667, 0.1667, 0.2681], ["H", 0.8333, 0.5, 0.2681], ["H", 0.0, 0.8333, 0.2681], ["H", 1.0, 0.3333, 0.2681], ["O", 0.9814, 0.4728, 0.665], ["Zr", 0.0758, 0.1249, 0.8145], ["O", 0.7196, 0.9613, 0.718], ["Zr", 0.3484, 0.5082, 0.6888], ["N", 0.839, 0.537, 0.9006], ["N", 0.4309, 0.7062, 0.9003], ["Zr", 0.8126, 0.488, 0.6934], ["Zr", 0.011, 0.3266, 0.9362], ["N", 0.5445, 0.0175, 0.6686], ["Zr", 0.9907, 0.3276, 0.6915], ["Zr", 0.844, 0.9638, 0.7514], ["N", 0.9856, 0.996, 0.9582], ["Al", 0.8359, 0.0117, 0.9408], ["Al", 0.1072, 0.9682, 0.7488], ["N", 0.3432, 0.6894, 0.9562], ["O", 0.7414, 0.301, 0.7877], ["O", 0.7148, 0.9885, 0.9077], ["Zr", 0.7071, 0.5599, 0.9281], ["Zr", 0.7349, 0.7469, 0.8095], ["Zr", 0.0802, 0.8361, 0.8098], ["N", 0.718, 0.5124, 0.7292], ["O", 0.9104, 0.302, 0.8929], ["O", 0.1985, 0.8956, 0.7674], ["Al", 0.3854, 0.1508, 0.8088], ["O", 0.7169, 0.5922, 0.7847], ["Zr", 0.5131, 0.0783, 0.8689], ["O", 0.1205, 0.8139, 0.9595], ["N", 0.2012, 0.0452, 0.82], ["O", 0.6846, 0.8429, 0.6633], ["Zr", 0.1714, 0.1469, 0.9264], ["O", 0.8866, 0.1623, 0.7656], ["Zr", 0.2632, 0.7209, 0.8693], ["O", 0.156, 0.7489, 0.9007], ["Al", 0.9255, 0.5773, 0.8616], ["O", 0.0719, 0.2338, 0.7178], ["O", 0.6792, 0.8025, 0.768], ["O", 0.7315, 0.8097, 0.8569], ["O", 0.5251, 0.9155, 0.7669], ["O", 0.044, 0.6602, 0.7113], ["O", 0.4344, 0.0295, 0.796], ["O", 0.8481, 0.1519, 0.6666], ["O", 0.5122, 0.1683, 0.729], ["O", 0.5304, 0.5186, 0.8961], ["O", 0.6351, 0.3461, 0.9553], ["O", 0.23, 0.7889, 0.8272], ["Zr", 0.4193, 0.3378, 0.8674], ["Zr", 0.1371, 0.4021, 0.8656], ["Al", 0.0748, 0.2694, 0.7579], ["N", 0.2101, 0.016, 0.7143], ["O", 0.1802, 0.3288, 0.7901], ["O", 0.9806, 0.1387, 0.9127], ["Zr", 0.8482, 0.1076, 0.8724], ["O", 0.8481, 0.3314, 0.7192], ["Al", 0.8419, 0.6522, 0.755], ["O", 0.1834, 0.5207, 0.7089], ["N", 0.9293, 0.8338, 0.7343], ["O", 0.2543, 0.3403, 0.897], ["O", 0.4657, 0.8833, 0.8531], ["O", 0.0831, 0.1042, 0.7628], ["O", 0.5026, 0.0161, 0.9611], ["O", 0.9769, 0.0342, 0.8583], ["Al", 0.6934, 0.2782, 0.8244], ["Zr", 0.2001, 0.1685, 0.6932], ["O", 0.3176, 0.1519, 0.9584], ["O", 0.4315, 0.9717, 0.9078], ["Zr", 0.4847, 0.1595, 0.9357], ["O", 0.3702, 0.1854, 0.9008], ["N", 0.9381, 0.7292, 0.844], ["O", 0.8468, 0.1669, 0.9594], ["O", 0.0396, 0.0047, 0.6669], ["Al", 0.7893, 0.3617, 0.8887], ["O", 0.1598, 0.5044, 0.9111], ["Zr", 0.3944, 0.9797, 0.7479], ["O", 0.0038, 0.4868, 0.9598], ["Zr", 0.0245, 0.8331, 0.6919], ["N", 0.1837, 0.3327, 0.9546], ["N", 0.5058, 0.2268, 0.8412], ["O", 0.5128, 0.542, 0.6609], ["Zr", 0.5258, 0.675, 0.864], ["N", 0.9254, 0.9097, 0.7988], ["O", 0.5128, 0.528, 0.956], ["Al", 0.9766, 0.8381, 0.9425], ["N", 0.6619, 0.3422, 0.6672], ["O", 0.1717, 0.806, 0.6659], ["O", 0.4464, 0.5408, 0.7646], ["O", 0.6754, 0.876, 0.9593], ["O", 0.9881, 0.6543, 0.7739], ["Zr", 0.5045, 0.1649, 0.6846], ["O", 0.7948, 0.4085, 0.85], ["Zr", 0.1351, 0.63, 0.7518], ["Zr", 0.3578, 0.4898, 0.8082], ["O", 0.5209, 0.5114, 0.8373], ["O", 0.3452, 0.1782, 0.6628], ["O", 0.0803, 0.9454, 0.9092], ["O", 0.8142, 0.7715, 0.9154], ["O", 0.6319, 0.2257, 0.9006], ["O", 0.3215, 0.6586, 0.6644], ["O", 0.8454, 0.6724, 0.9613], ["Zr", 0.4857, 0.7367, 0.7467], ["O", 0.1837, 0.3393, 0.6648], ["O", 0.0689, 0.5482, 0.8589], ["O", 0.5378, 0.6583, 0.7095], ["O", 0.3066, 0.6633, 0.7798], ["N", 0.8258, 0.6778, 0.6706], ["O", 0.2616, 0.311, 0.8405], ["Zr", 0.421, 0.84, 0.8081], ["O", 0.43, 0.2846, 0.7821], ["O", 0.3692, 0.3545, 0.7135], ["N", 0.3089, 0.5736, 0.8463], ["O", 0.5352, 0.7345, 0.8158], ["O", 0.9926, 0.2487, 0.8408], ["N", 0.3299, 0.7872, 0.7251], ["Al", 0.6911, 0.9931, 0.6813], ["Zr", 0.518, 0.8687, 0.9314], ["Zr", 0.1567, 0.6674, 0.9391], ["O", 0.0381, 0.4213, 0.7597], ["Al", 0.6609, 0.6843, 0.6795], ["O", 0.6995, 0.1361, 0.8476], ["Zr", 0.5212, 0.4168, 0.7493], ["Al", 0.2171, 0.699, 0.6903], ["Zr", 0.3588, 0.5192, 0.9282], ["Zr", 0.9238, 0.8491, 0.8766], ["Al", 0.8493, 0.302, 0.7601]]}, "structure_after_r2scan": {"lattice_angstrom": [[9.567, 5.524, 0.0], [-9.567, 5.524, 0.0], [0.0, 0.0, 44.937]], "sites_fractional": [["Ga", 0.0008, 0.4984, 0.6242], ["Ga", 0.1726, 0.8306, 0.625], ["Ga", 0.0053, 0.9999, 0.6256], ["Ga", 0.1714, 0.334, 0.623], ["Ga", 0.3357, 0.6672, 0.6238], ["Ga", 0.3374, 0.1674, 0.6221], ["Ga", 0.5045, 0.5015, 0.6213], ["Ga", 0.6703, 0.8331, 0.622], ["Ga", 0.509, 0.0001, 0.6271], ["Ga", 0.6704, 0.3345, 0.6255], ["Ga", 0.8354, 0.6677, 0.6272], ["Ga", 0.8366, 0.1662, 0.6244], ["N", 0.1677, 0.6637, 0.6098], ["N", 0.3393, 0.9985, 0.6111], ["N", 0.1688, 0.1661, 0.6099], ["N", 0.3355, 0.5006, 0.6092], ["N", 0.5026, 0.8333, 0.61], ["N", 0.504, 0.3345, 0.6092], ["N", 0.6733, 0.6685, 0.6091], ["N", 0.8399, 0.0011, 0.6103], ["N", 0.6722, 0.1684, 0.6101], ["N", 0.8362, 0.5029, 0.6108], ["N", 0.0046, 0.8329, 0.6115], ["N", 0.0031, 0.3323, 0.6104], ["Ga", 0.1664, 0.6662, 0.5666], ["Ga", 0.3345, 0.999, 0.5672], ["Ga", 0.1664, 0.1662, 0.5664], ["Ga", 0.3334, 0.5004, 0.5661], ["Ga", 0.5, 0.834, 0.5667], ["Ga", 0.5012, 0.3335, 0.5662], ["Ga", 0.6687, 0.6673, 0.5662], ["Ga", 0.835, 0.0008, 0.5667], ["Ga", 0.6671, 0.1669, 0.5671], ["Ga", 0.8333, 0.5008, 0.5673], ["Ga", 0.0001, 0.8327, 0.5676], ["Ga", 0.9999, 0.3332, 0.5667], ["N", 0.0, 0.5, 0.5523], ["N", 0.1667, 0.8333, 0.5523], ["N", 0.0, 0.0, 0.5523], ["N", 0.1667, 0.3333, 0.5523], ["N", 0.3333, 0.6667, 0.5523], ["N", 0.3333, 0.1667, 0.5523], ["N", 0.5, 0.5, 0.5523], ["N", 0.6667, 0.8333, 0.5523], ["N", 0.5, 0.0, 0.5523], ["N", 0.6667, 0.3333, 0.5523], ["N", 0.8333, 0.6667, 0.5523], ["N", 0.8333, 0.1667, 0.5523], ["Ga", 0.0, 0.5, 0.5088], ["Ga", 0.1667, 0.8333, 0.5088], ["Ga", 0.0, 0.0, 0.5088], ["Ga", 0.1667, 0.3333, 0.5088], ["Ga", 0.3333, 0.6667, 0.5088], ["Ga", 0.3333, 0.1667, 0.5088], ["Ga", 0.5, 0.5, 0.5088], ["Ga", 0.6667, 0.8333, 0.5088], ["Ga", 0.5, 0.0, 0.5088], ["Ga", 0.6667, 0.3333, 0.5088], ["Ga", 0.8333, 0.6667, 0.5088], ["Ga", 0.8333, 0.1667, 0.5088], ["N", 0.1667, 0.6667, 0.4945], ["N", 0.3333, 1.0, 0.4945], ["N", 0.1667, 0.1667, 0.4945], ["N", 0.3333, 0.5, 0.4945], ["N", 0.5, 0.8333, 0.4945], ["N", 0.5, 0.3333, 0.4945], ["N", 0.6667, 0.6667, 0.4945], ["N", 0.8333, 1.0, 0.4945], ["N", 0.6667, 0.1667, 0.4945], ["N", 0.8333, 0.5, 0.4945], ["N", 0.0, 0.8333, 0.4945], ["N", 1.0, 0.3333, 0.4945], ["Ga", 0.1667, 0.6667, 0.451], ["Ga", 0.3333, 1.0, 0.451], ["Ga", 0.1667, 0.1667, 0.451], ["Ga", 0.3333, 0.5, 0.451], ["Ga", 0.5, 0.8333, 0.451], ["Ga", 0.5, 0.3333, 0.451], ["Ga", 0.6667, 0.6667, 0.451], ["Ga", 0.8333, 1.0, 0.451], ["Ga", 0.6667, 0.1667, 0.451], ["Ga", 0.8333, 0.5, 0.451], ["Ga", 0.0, 0.8333, 0.451], ["Ga", 1.0, 0.3333, 0.451], ["N", 0.0, 0.5, 0.4367], ["N", 0.1667, 0.8333, 0.4367], ["N", 0.0, 0.0, 0.4367], ["N", 0.1667, 0.3333, 0.4367], ["N", 0.3333, 0.6667, 0.4367], ["N", 0.3333, 0.1667, 0.4367], ["N", 0.5, 0.5, 0.4367], ["N", 0.6667, 0.8333, 0.4367], ["N", 0.5, 0.0, 0.4367], ["N", 0.6667, 0.3333, 0.4367], ["N", 0.8333, 0.6667, 0.4367], ["N", 0.8333, 0.1667, 0.4367], ["Ga", 0.0, 0.5, 0.3932], ["Ga", 0.1667, 0.8333, 0.3932], ["Ga", 0.0, 0.0, 0.3932], ["Ga", 0.1667, 0.3333, 0.3932], ["Ga", 0.3333, 0.6667, 0.3932], ["Ga", 0.3333, 0.1667, 0.3932], ["Ga", 0.5, 0.5, 0.3932], ["Ga", 0.6667, 0.8333, 0.3932], ["Ga", 0.5, 0.0, 0.3932], ["Ga", 0.6667, 0.3333, 0.3932], ["Ga", 0.8333, 0.6667, 0.3932], ["Ga", 0.8333, 0.1667, 0.3932], ["N", 0.1667, 0.6667, 0.379], ["N", 0.3333, 1.0, 0.379], ["N", 0.1667, 0.1667, 0.379], ["N", 0.3333, 0.5, 0.379], ["N", 0.5, 0.8333, 0.379], ["N", 0.5, 0.3333, 0.379], ["N", 0.6667, 0.6667, 0.379], ["N", 0.8333, 1.0, 0.379], ["N", 0.6667, 0.1667, 0.379], ["N", 0.8333, 0.5, 0.379], ["N", 0.0, 0.8333, 0.379], ["N", 1.0, 0.3333, 0.379], ["H", 0.3333, 1.0, 0.3563], ["H", 0.1667, 0.1667, 0.3563], ["H", 0.3333, 0.5, 0.3563], ["H", 0.5, 0.8333, 0.3563], ["H", 0.6667, 0.6667, 0.3563], ["H", 0.6667, 0.1667, 0.3563], ["H", 0.8333, 0.5, 0.3563], ["H", 0.0, 0.8333, 0.3563], ["H", 1.0, 0.3333, 0.3563], ["Ga", 0.9946, 0.4958, 0.0018], ["Ga", 0.1574, 0.8327, 0.0007], ["Ga", 0.9944, 0.0007, 0.9996], ["Ga", 0.1675, 0.3319, 0.9975], ["Ga", 0.3322, 0.6685, 0.9987], ["Ga", 0.3249, 0.1643, 0.0005], ["Ga", 0.497, 0.5024, 0.9981], ["Ga", 0.6647, 0.8359, 0.0005], ["Ga", 0.4976, 0.0003, 0.0025], ["Ga", 0.6599, 0.3352, 0.9976], ["Ga", 0.8312, 0.667, 0.0022], ["Ga", 0.8295, 0.1651, 0.0014], ["N", 0.1626, 0.6665, 0.0138], ["N", 0.3274, 0.9981, 0.0142], ["N", 0.1623, 0.1664, 0.0145], ["N", 0.331, 0.5009, 0.0133], ["N", 0.4971, 0.8332, 0.0149], ["N", 0.4942, 0.3336, 0.0131], ["N", 0.6627, 0.6671, 0.0139], ["N", 0.8291, 0.0003, 0.0155], ["N", 0.6648, 0.1719, 0.0139], ["N", 0.8272, 0.4961, 0.014], ["N", 0.9954, 0.8346, 0.0157], ["N", 0.9999, 0.3315, 0.0142], ["Ga", 0.167, 0.6671, 0.0575], ["Ga", 0.3321, 0.9998, 0.0579], ["Ga", 0.1659, 0.167, 0.0575], ["Ga", 0.3329, 0.4998, 0.0569], ["Ga", 0.4997, 0.8327, 0.0579], ["Ga", 0.4995, 0.3339, 0.057], ["Ga", 0.6655, 0.6667, 0.0575], ["Ga", 0.8332, 0.9998, 0.0581], ["Ga", 0.6672, 0.1684, 0.0576], ["Ga", 0.8321, 0.4988, 0.0577], ["Ga", 0.9998, 0.8342, 0.0583], ["Ga", 0.001, 0.3328, 0.0576], ["N", 0.0, 0.5, 0.072], ["N", 0.1667, 0.8333, 0.072], ["N", 0.0, 0.0, 0.072], ["N", 0.1667, 0.3333, 0.072], ["N", 0.3333, 0.6667, 0.072], ["N", 0.3333, 0.1667, 0.072], ["N", 0.5, 0.5, 0.072], ["N", 0.6667, 0.8333, 0.072], ["N", 0.5, 0.0, 0.072], ["N", 0.6667, 0.3333, 0.072], ["N", 0.8333, 0.6667, 0.072], ["N", 0.8333, 0.1667, 0.072], ["Ga", 0.0, 0.5, 0.1156], ["Ga", 0.1667, 0.8333, 0.1156], ["Ga", 0.0, 0.0, 0.1156], ["Ga", 0.1667, 0.3333, 0.1156], ["Ga", 0.3333, 0.6667, 0.1156], ["Ga", 0.3333, 0.1667, 0.1156], ["Ga", 0.5, 0.5, 0.1156], ["Ga", 0.6667, 0.8333, 0.1156], ["Ga", 0.5, 0.0, 0.1156], ["Ga", 0.6667, 0.3333, 0.1156], ["Ga", 0.8333, 0.6667, 0.1156], ["Ga", 0.8333, 0.1667, 0.1156], ["N", 0.1667, 0.6667, 0.1298], ["N", 0.3333, 1.0, 0.1298], ["N", 0.1667, 0.1667, 0.1298], ["N", 0.3333, 0.5, 0.1298], ["N", 0.5, 0.8333, 0.1298], ["N", 0.5, 0.3333, 0.1298], ["N", 0.6667, 0.6667, 0.1298], ["N", 0.8333, 1.0, 0.1298], ["N", 0.6667, 0.1667, 0.1298], ["N", 0.8333, 0.5, 0.1298], ["N", 0.0, 0.8333, 0.1298], ["N", 1.0, 0.3333, 0.1298], ["Ga", 0.1667, 0.6667, 0.1734], ["Ga", 0.3333, 1.0, 0.1734], ["Ga", 0.1667, 0.1667, 0.1734], ["Ga", 0.3333, 0.5, 0.1734], ["Ga", 0.5, 0.8333, 0.1734], ["Ga", 0.5, 0.3333, 0.1734], ["Ga", 0.6667, 0.6667, 0.1734], ["Ga", 0.8333, 1.0, 0.1734], ["Ga", 0.6667, 0.1667, 0.1734], ["Ga", 0.8333, 0.5, 0.1734], ["Ga", 0.0, 0.8333, 0.1734], ["Ga", 1.0, 0.3333, 0.1734], ["N", 0.0, 0.5, 0.1876], ["N", 0.1667, 0.8333, 0.1876], ["N", 0.0, 0.0, 0.1876], ["N", 0.1667, 0.3333, 0.1876], ["N", 0.3333, 0.6667, 0.1876], ["N", 0.3333, 0.1667, 0.1876], ["N", 0.5, 0.5, 0.1876], ["N", 0.6667, 0.8333, 0.1876], ["N", 0.5, 0.0, 0.1876], ["N", 0.6667, 0.3333, 0.1876], ["N", 0.8333, 0.6667, 0.1876], ["N", 0.8333, 0.1667, 0.1876], ["Ga", 0.0, 0.5, 0.2312], ["Ga", 0.1667, 0.8333, 0.2312], ["Ga", 0.0, 0.0, 0.2312], ["Ga", 0.1667, 0.3333, 0.2312], ["Ga", 0.3333, 0.6667, 0.2312], ["Ga", 0.3333, 0.1667, 0.2312], ["Ga", 0.5, 0.5, 0.2312], ["Ga", 0.6667, 0.8333, 0.2312], ["Ga", 0.5, 0.0, 0.2312], ["Ga", 0.6667, 0.3333, 0.2312], ["Ga", 0.8333, 0.6667, 0.2312], ["Ga", 0.8333, 0.1667, 0.2312], ["N", 0.1667, 0.6667, 0.2454], ["N", 0.3333, 1.0, 0.2454], ["N", 0.1667, 0.1667, 0.2454], ["N", 0.3333, 0.5, 0.2454], ["N", 0.5, 0.8333, 0.2454], ["N", 0.5, 0.3333, 0.2454], ["N", 0.6667, 0.6667, 0.2454], ["N", 0.8333, 1.0, 0.2454], ["N", 0.6667, 0.1667, 0.2454], ["N", 0.8333, 0.5, 0.2454], ["N", 0.0, 0.8333, 0.2454], ["N", 1.0, 0.3333, 0.2454], ["H", 0.3333, 1.0, 0.2681], ["H", 0.1667, 0.1667, 0.2681], ["H", 0.3333, 0.5, 0.2681], ["H", 0.5, 0.8333, 0.2681], ["H", 0.6667, 0.6667, 0.2681], ["H", 0.6667, 0.1667, 0.2681], ["H", 0.8333, 0.5, 0.2681], ["H", 0.0, 0.8333, 0.2681], ["H", 1.0, 0.3333, 0.2681], ["O", 0.9824, 0.4702, 0.6653], ["Zr", 0.0625, 0.1118, 0.8152], ["O", 0.7227, 0.9625, 0.7179], ["Zr", 0.3455, 0.5045, 0.6898], ["N", 0.8275, 0.5256, 0.9006], ["N", 0.4229, 0.6971, 0.9009], ["Zr", 0.8095, 0.485, 0.6932], ["Zr", 0.0022, 0.3196, 0.9361], ["N", 0.543, 0.0151, 0.6689], ["Zr", 0.9871, 0.3235, 0.6922], ["Zr", 0.8366, 0.9548, 0.7518], ["N", 0.9796, 0.9895, 0.9582], ["Al", 0.8294, 0.0053, 0.9411], ["Al", 0.101, 0.9609, 0.7488], ["N", 0.3357, 0.682, 0.9563], ["O", 0.7319, 0.2888, 0.7881], ["O", 0.7076, 0.9793, 0.9084], ["Zr", 0.699, 0.5518, 0.9283], ["Zr", 0.7199, 0.7317, 0.8095], ["Zr", 0.068, 0.8243, 0.8098], ["N", 0.7122, 0.5047, 0.7285], ["O", 0.8996, 0.2921, 0.8932], ["O", 0.1893, 0.8863, 0.7673], ["Al", 0.3747, 0.1416, 0.8094], ["O", 0.7006, 0.5778, 0.783], ["Zr", 0.4993, 0.066, 0.8697], ["O", 0.1142, 0.8068, 0.9595], ["N", 0.1894, 0.0339, 0.8198], ["O", 0.6818, 0.84, 0.6635], ["Zr", 0.1635, 0.138, 0.9263], ["O", 0.8786, 0.1539, 0.7657], ["Zr", 0.2495, 0.7066, 0.8691], ["O", 0.1446, 0.7383, 0.9004], ["Al", 0.9146, 0.565, 0.8616], ["O", 0.0726, 0.2338, 0.7185], ["O", 0.6707, 0.7915, 0.7677], ["O", 0.7212, 0.7983, 0.8566], ["O", 0.5176, 0.9068, 0.7678], ["O", 0.0392, 0.6555, 0.7113], ["O", 0.4234, 0.0206, 0.7964], ["O", 0.8472, 0.1498, 0.6665], ["O", 0.5099, 0.1607, 0.7297], ["O", 0.5209, 0.5093, 0.8968], ["O", 0.6289, 0.3389, 0.9557], ["O", 0.2179, 0.778, 0.8276], ["Zr", 0.4111, 0.329, 0.8678], ["Zr", 0.1265, 0.3901, 0.8657], ["Al", 0.0663, 0.2606, 0.7585], ["N", 0.2051, 0.0114, 0.7146], ["O", 0.1677, 0.3171, 0.7911], ["O", 0.9731, 0.132, 0.9131], ["Zr", 0.8377, 0.0968, 0.8728], ["O", 0.8424, 0.3238, 0.7194], ["Al", 0.8337, 0.6442, 0.7545], ["O", 0.18, 0.5173, 0.7096], ["N", 0.9237, 0.826, 0.7343], ["O", 0.2458, 0.3306, 0.8975], ["O", 0.4532, 0.871, 0.8537], ["O", 0.0706, 0.0919, 0.7632], ["O", 0.5007, 0.012, 0.9616], ["O", 0.9653, 0.023, 0.8589], ["Al", 0.6819, 0.265, 0.8248], ["Zr", 0.1988, 0.1667, 0.6938], ["O", 0.3102, 0.1449, 0.9587], ["O", 0.4221, 0.9628, 0.909], ["Zr", 0.4769, 0.1511, 0.936], ["O", 0.3608, 0.1743, 0.901], ["N", 0.9281, 0.7171, 0.8441], ["O", 0.8416, 0.1606, 0.96], ["O", 0.0387, 0.0028, 0.667], ["Al", 0.7773, 0.3499, 0.8888], ["O", 0.1522, 0.4965, 0.911], ["Zr", 0.3882, 0.9734, 0.7488], ["O", 0.9979, 0.4804, 0.96], ["Zr", 0.0205, 0.8296, 0.692], ["N", 0.1765, 0.327, 0.9547], ["N", 0.4945, 0.2165, 0.8419], ["O", 0.5095, 0.5398, 0.6614], ["Zr", 0.5153, 0.6669, 0.8641], ["N", 0.9115, 0.897, 0.7999], ["O", 0.5053, 0.5206, 0.9565], ["Al", 0.9688, 0.8306, 0.9424], ["N", 0.6604, 0.3369, 0.6672], ["O", 0.1663, 0.8, 0.6661], ["O", 0.4342, 0.5305, 0.765], ["O", 0.6697, 0.869, 0.9598], ["O", 0.9774, 0.6454, 0.7739], ["Zr", 0.5022, 0.1612, 0.6855], ["O", 0.7835, 0.3963, 0.8501], ["Zr", 0.1267, 0.6219, 0.752], ["Zr", 0.3476, 0.476, 0.8086], ["O", 0.5136, 0.5032, 0.8375], ["O", 0.345, 0.1752, 0.6633], ["O", 0.0706, 0.9367, 0.9091], ["O", 0.8061, 0.7619, 0.9156], ["O", 0.6211, 0.2149, 0.901], ["O", 0.3165, 0.6531, 0.6647], ["O", 0.8395, 0.6658, 0.9614], ["Zr", 0.4755, 0.728, 0.7477], ["O", 0.1816, 0.3358, 0.6652], ["O", 0.057, 0.5346, 0.8589], ["O", 0.5331, 0.6563, 0.7101], ["O", 0.2957, 0.6559, 0.7802], ["N", 0.8223, 0.6743, 0.6707], ["O", 0.2526, 0.3007, 0.8412], ["Zr", 0.4095, 0.8303, 0.8086], ["O", 0.4206, 0.2791, 0.7834], ["O", 0.369, 0.3511, 0.7138], ["N", 0.2993, 0.5623, 0.8468], ["O", 0.524, 0.7249, 0.8156], ["O", 0.9809, 0.237, 0.8412], ["N", 0.3243, 0.7817, 0.7257], ["Al", 0.6906, 0.9912, 0.6814], ["Zr", 0.511, 0.8604, 0.9317], ["Zr", 0.1489, 0.66, 0.9389], ["O", 0.03, 0.4133, 0.7601], ["Al", 0.6572, 0.6814, 0.6803], ["O", 0.6867, 0.124, 0.8484], ["Zr", 0.5196, 0.4134, 0.7509], ["Al", 0.2139, 0.6947, 0.6907], ["Zr", 0.351, 0.5092, 0.9284], ["Zr", 0.9127, 0.8369, 0.8765], ["Al", 0.8412, 0.2933, 0.7604]]}, "definitions": "The barrier for holes is the channel's valence edge less the insulator's, and that for electrons is the insulator's conduction edge less the channel's. By our own rule, the glass's valence edge passes over one filled level for every 20 anions, which in oxides usually puts it 0.2 to 0.7 eV under the highest, and with nitrogen can put it further. Its conduction edge passes over up to as many empty levels that are spread over fewer than ten atoms.", "run_times": ["r²SCAN and HSE06 on the channel's crystal (4 atoms): 11 s on 16 vCPUs (Intel Xeon).", "melt, quench and vibrations of the glass with PET-MAD, 6 runs (107 atoms): 2,417 to 2,640 s each on 4 vCPUs (AMD EPYC).", "r²SCAN relaxation of the glass in the DFT code, 6 runs (107 atoms): 113 to 660 s each on 16 vCPUs (AMD EPYC, Intel Xeon).", "levels of the glass in the DFT code, once with HSE06 and twice with dielectric-dependent PBE0, 6 runs (107 atoms): 195 to 396 s each on 16 vCPUs (AMD EPYC).", "melt and quench of the insulator on the channel with PET-MAD, 10 runs (291 atoms): 698 to 1,657 s each on 16 vCPUs (AMD EPYC, Intel Xeon).", "r²SCAN relaxation of the stack in the DFT code, 10 runs (381 atoms): 311 to 2,048 s each on 16 vCPUs (AMD EPYC, Intel Xeon)."]}